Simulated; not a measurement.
{"formula": "Ba2P2TeO9", "space_group": "P-1", "property": "point defect", "of": {"defect": "O vacancy", "site": ["O", "2i", 0.4688, 0.6999, 0.8051]}, "method": {"name": "HSE06 supercell at one k-point, with the atoms held where r²SCAN left them after a search in PBEsol, and corrected for its size", "program": "VASP 6.6.1, with our DFT code for the band gap and the permittivities, and pydefect 0.10.1 for the correction", "known_error": "Seven anion vacancies' levels were 0.5 eV from measured ones on average."}, "notes": ["Only the nearest neighbours are listed, so longer bonds may be left out.", "The remaining notes are on the crystal's structure and ground state.", "The gap in r²SCAN is typically 20 to 30% too narrow, by our tests."], "caution": "Some of these results are doubtful; see the notes after them.", "values": {"host_band_gap_eV": 5.16, "stable_charges": null, "transition_levels": [{"charges": "+2/+1", "above_valence_band_eV": 2.73, "below_conduction_band_eV": 2.43}, {"charges": "+1/0", "above_valence_band_eV": 2.78, "below_conduction_band_eV": 2.38}, {"charges": "0/-2", "above_valence_band_eV": null, "below_conduction_band_eV": null}]}, "structure": {"cell": {"a": 6.955, "b": 7.407, "c": 8.934, "alpha": 76.84, "beta": 80.1, "gamma": 75.66}, "sites": [["Ba", "2i", 0.1027, 0.3834, 0.2434], ["Ba", "2i", 0.3673, 0.8052, 0.4173], ["P", "2i", 0.1381, 0.1213, 0.6463], ["P", "2i", 0.3775, 0.5193, 0.8172], ["Te", "2i", 0.3525, 0.8883, 0.9555], ["O", "2i", 0.0366, 0.7083, 0.3494], ["O", "2i", 0.0687, 0.9352, 0.6745], ["O", "2i", 0.199, 0.5261, 0.94], ["O", "2i", 0.2767, 0.1104, 0.7763], ["O", "2i", 0.2799, 0.149, 0.4942], ["O", "2i", 0.3302, 0.5211, 0.6568], ["O", "2i", 0.3792, 0.0726, 0.0998], ["O", "2i", 0.4476, 0.6544, 0.1439], ["O", "2i", 0.4688, 0.6999, 0.8051]], "relaxed_in": "r²SCAN", "starting_structure": "a calculated one from the Materials Project"}, "ground_state": {"method": "r²SCAN", "program": "our DFT code", "energy_above_hull_meV_per_atom": 0, "magnetic_order": "none"}, "notes_on_the_results": {"notes": ["Charges from +2 to −2 were calculated, in a supercell of 84 atoms whose images lie 10.3 Å apart. There, at one mean-value k-point, away from Γ, VASP relaxed twelve defect structures with PBEsol, and then, with r²SCAN, the best at each charge that the defect held. A relaxation stops, often at its first step in the second functional, once it is predicted to gain under 4 meV more in the first or 8 meV in the second, and that gain is counted. One that runs out of steps may have up to 50 meV left. The size correction (after Kumagai and Oba) uses a static permittivity of 8.0 to 15.3 by axis. Of three sites it is on the one that is lowest at a charge of +2, by 0.16 and 1.34 eV in PBEsol. Its other charges were started only there, and on another site its levels may differ. Of the nine sites that O has, only three were calculated.", "VASP then ran HSE06 on five of the defect's structures and on the perfect cell, with the atoms held. Those are the states that were stable in r²SCAN or might become so, and the hybrid hasn't tested any other charge. The valence-band top is the perfect cell's highest level, moved by r²SCAN's step from its k-point to the true top, and the gap of 5.2 eV is HSE06's by our DFT code. These values leave out spin–orbit coupling, which narrows the ground state's gap by 0.03 eV.", "The study in r²SCAN has these doubts. At a charge of −2, but for the move of the conduction-band bottom to HSE06's, electrons are bound hardly more deeply than in the perfect crystal, if at all, and may lie on the host. So that charge isn't counted. Whether a charge more negative than 0 is stable isn't known, since that turns on an energy that this method can't give. The hybrid ran only on its structures, so a level beside a charge of −2 isn't settled here either.", "As the Fermi level rises through the gap, the defect's charge seems to go from +2 to +1, then 0, then −2. (+2/+1) lies 2.73 eV above the valence-band top and 2.43 eV below the conduction-band bottom. (+1/0) lies 2.78 eV above the valence-band top and 2.38 eV below the conduction-band bottom. (0/−2) isn't settled, and came out 3.88 eV above the valence-band top and 1.28 eV below the conduction-band bottom. It takes more than one electron at once (negative U), and there the charge −1 lies 0.35 eV higher.", "Counting from the valence-band top, the study from r²SCAN's energies, in the same gap, has (+2/0) at 2.62 eV; (0/−2) at 3.86 eV. Not all of that study's levels are settled.", "At a charge of +2, one P atom nearby moves 1.2 Å away from the site, and then has 4 O at 1.49 to 1.66 Å. At a charge of +1, with one unpaired electron and 63% of the atoms' spin on one Te, one P atom nearby moves 1.2 Å away from the site, and then has 4 O at 1.49 to 1.66 Å. At a charge of 0, its nearest P (at first 1.59 Å away) moves about 0.15 Å inwards. At a charge of −2, its nearest P (at first 1.59 Å away) moves about 0.2 Å inwards.", "The charge +1 is stable by only 0.02 eV, which is within this method's error, so it may not be stable at all. HSE06 often makes so wide a gap too narrow, by a few tenths of an eV or, in the widest, by over 2 eV, so levels may lie further from one edge or both than is given, and one just inside the true gap may be missed."]}, "run_times": {"this_property": ["Our DFT code, r²SCAN single point (28 atoms, 24 k-points): 24 s on 4 vCPUs (AMD EPYC).", "Our DFT code, HSE06 single point with band energies (28 atoms, 18 k-points, bands at 3 k-points): 4.6 min on 16 vCPUs (AMD EPYC).", "Our DFT code, r²SCAN single point with band energies (28 atoms, 48 k-points, bands at 4 k-points): 13 s on 16 vCPUs (AMD EPYC).", "Our DFT code, r²SCAN DFPT Γ-point phonons, permittivity and Born charges with their ground state (28 atoms, 24 k-points, further k-points of its own for the field's response): 83 s on 16 vCPUs (AMD EPYC).", "pydefect, finite-size charge corrections, 18 runs: 2 to 3 s each on 4 vCPUs (AMD EPYC), summing to 40 s.", "Its runs, timed or not, include those on the perfect crystal, and the semilocal search for the defect's structures."]}}